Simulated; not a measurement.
{"formula": "La5Pd2O12", "space_group": "C2/m", "property": "surface energy and work function", "of": {"face": "(1 1 -2)", "termination": "O, with PdO4 at 0.28 Å, O at 0.58 Å and 5 La at 1.10 Å beneath it as cut"}, "method": {"name": "r²SCAN on a slab", "program": "dft", "known_error": "In our r²SCAN tests on four faces of Fe and Ni, work functions were 0.25 to 1.0 eV too low, and Fe's mean surface energy matched measurement; other magnets' are untested."}, "notes": ["The slab was started in the crystal's magnetic order, and no other was tried at the face.", "The surface stress is rough: in our test on one face of a metal, it went from 0.8 to 1.9 N/m with the mesh and the thickness.", "The cut breaks 11.2 La–O (2.46 to 2.55 Å) and 2.2 Pd–O (2.03 Å) bonds per nm², for the two new faces together.", "The slab is bare and stoichiometric. A learned potential (PET-OMat) chose its cut and starting positions, from which r²SCAN relaxed it. A reconstruction may have been missed, and no other thickness was tried.", "The remaining notes are on the crystal's structure and ground state.", "Without a U, r²SCAN can turn an insulating oxide or halide with moments into a metal.", "r²SCAN can give a metal moments that are too large, or that the real one lacks, and can choose the wrong order."], "values": {"surface_energy_J_per_m2": 0.81, "work_function_eV": 5.3, "tensile_surface_stress_averaged_over_directions_N_per_m": 0.9, "outer_atoms_move_out_from_slab_middle_A": {"O": -0.09}}, "structure": {"cell": {"a": 12.972, "b": 6.096, "c": 7.704, "beta": 107.12}, "sites": [["La", "2a", 0, 0, 0], ["La", "4i", 0.305, 0, 0.6628], ["La", "4i", 0.3068, 0, 0.1433], ["Pd", "4h", 0, 0.2457, 0.5], ["O", "4i", 0.0001, 0, 0.669], ["O", "4i", 0.499, 0, 0.6701], ["O", "8j", 0.1536, 0.2477, 0.0773], ["O", "8j", 0.1599, 0.261, 0.5794]], "relaxed_in": "r²SCAN", "starting_structure": "a guess, made by putting other elements into another crystal's structure, and relaxing or resizing it with learned potentials", "slab": {"atoms": 76, "thickness_A": 13.0, "surface_cell": {"a": 7.17, "b": 12.47, "gamma": 90.3}}}, "ground_state": {"method": "r²SCAN", "program": "dft", "energy_above_hull_meV_per_atom": 0, "magnetic_order": "ferromagnetic"}, "run_times": {"this_property": ["The learned potential PET-OMat, first guess at the structure, which DFT may not use (19 atoms): 8 s on 4 vCPUs (Intel Xeon).", "The learned potential PET-OMat, screening and relaxations of candidate slabs, 3 runs (at most 96 atoms): from 1.7 min (1 face) to 4.3 min (14 faces) on 16 vCPUs, summing to 9.1 min.", "r²SCAN relaxation in a fixed cell, 3 runs (spin-polarised, cell with vacuum): from 1.9 min (38 atoms, 30 k-points, 6 steps) to 3.8 min (76 atoms, 18 k-points, 5 steps) on 16 vCPUs (AMD EPYC), summing to 7.9 min.", "r²SCAN single point, 6 runs (spin-polarised): from 77 s (19 atoms, 9×9×9 k-mesh) to 6.5 min (76 atoms, 40 k-points, cell with vacuum) on 16 vCPUs (AMD EPYC), summing to 17 min.", "Together these used 9.2 vCPU-hours.", "These runs were for 3 cuts of its faces together."]}}